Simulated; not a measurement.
{"formula": "Cu", "space_group": "Fm-3m", "property": "sound speeds, the Debye temperature, and rough estimates of the thermal conductivity", "method": {"name": "Christoffel's equation for sound, starting from the crystal as relaxed in revPBE", "program": "dft", "run_in": "revPBE", "by_quantity": ["Debye temperature, longitudinal speed of sound, transverse speed of sound: revPBE, from the elastic constants"], "in_general": "The elastic constants, from strained cells in the ground state's own method, give the speeds and the Debye temperature. Cahill's model gives the conductivity of a glass, and Slack's formula a rough one for the crystal, with no scattering calculated and the anharmonicity guessed from Poisson's ratio. In our test on 51 measured crystals, with r²SCAN's elastic constants, Slack's was typically off by a factor of 2.6, either way. The ground state's own program gives the stresses. Our own scripts fit the elastic constants to them, and apply the published formulas."}, "structure": {"cell": {"a": 3.66}, "sites": [["Cu", "4a", 0, 0, 0]], "relaxed_in": "revPBE", "starting_structure": "a measured one from the Crystallography Open Database"}, "values": {"longitudinal_sound_speed_of_a_polycrystal_in_km/s": 4.74, "shear_sound_speed_of_a_polycrystal_in_km/s": 2.37, "Debye_mean_of_the_sound_speeds_in_km/s": 2.61, "highest_sound_speed_in_any_direction_in_km/s": 5.15, "lowest_sound_speed_in_any_direction_in_km/s": 1.71, "acoustic_impedance_of_a_polycrystal_in_MRayl": 40.8, "Debye_temperature_from_the_elastic_constants_in_K": 337, "least_lattice_thermal_conductivity_at_300_K_by_Cahill's_model_in_W/(m_K)": 0.9, "lattice_thermal_conductivity_at_300_K_by_Slack's_formula_in_W/(m_K)": null}, "notes_on_the_results": {"notes": ["Sound, from the elastic constants by the DFT code's revPBE: in a polycrystal 4.74 km/s lengthwise and 2.37 in shear, from a bulk modulus of 129 GPa, a shear modulus of 48.3 GPa and a density of 8.61 g/cm³. Its acoustic impedance is 40.8 MRayl.", "The three waves' speeds in km/s are 4.35, 2.94 and 2.94 along a. Over all directions they range from 1.71 to 5.15.", "Debye temperature: 337 K, from a mean speed of 2.61 km/s, which is over the single crystal's directions and weights the slowest waves most.", "Cahill's model gives 0.90 W/(m K) at 300 K for the conductivity that its lattice would have as a glass, which is roughly the least that it could have.", "In revPBE it is a metal, whose electrons carry and scatter heat, so Slack's estimate is left out."]}, "run_times": {"this_calculation": ["revPBE relaxation in a fixed cell for the elastic constants, 2 runs (1 atom, 31×31×31 k-mesh, 1 step): 7 to 8 s each on 4 vCPUs (AMD EPYC)."]}}